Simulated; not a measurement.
{"formula": "CsAuS", "space_group": "Cmcm", "property": "effective masses", "method": {"name": "r²SCAN+rVV10 without spin–orbit coupling or phonons, as the bare bands' conductivity masses, averaged over each edge's carriers at 300 K", "program": "The DFT code and BoltzTraP2 26.3.1", "known_error": "In our tests against HSE06 with spin–orbit coupling, r²SCAN's mean masses were 8% off for the electrons of 12 semiconductors and 13% off for the holes of nine, which were mostly too light."}, "notes": ["A carrier's mass is the harmonic mean over directions.", "The distance to the next band is the least at one k-point, among the states within 0.1 eV of the edge.", "Spin–orbit coupling on its heavy atoms can change the masses markedly.", "Coordinates of k are in the reciprocal axes of the conventional cell.", "The remaining notes are on the crystal's structure and ground state.", "The gap in r²SCAN+rVV10 is typically 20 to 30% too narrow, by our tests.", "With spin–orbit coupling a gap in r²SCAN+rVV10 is usually too narrow, so it needn't be nearer the real one than the gap without."], "caution": "The crystal's structure or ground state is in some doubt; see the notes after the results.", "structure": {"cell": {"a": 6.92, "b": 8.431, "c": 6.633}, "sites": [["Cs", "4c", 0, 0.377, 0.25], ["Au", "4a", 0, 0, 0], ["S", "4c", 0, 0.8076, 0.25]], "relaxed_in": "r²SCAN+rVV10", "starting_structure": "a calculated one from the Materials Project"}, "values": {"electron_mass_mₑ": 0.55, "electron_masses_by_direction_mₑ": {"along c": 0.28, "along b": 0.92, "along a": 1.1}, "electron_density_of_states_mass_mₑ": 0.87, "effective_density_of_conduction_states_at_300_K_per_cm3": 2e+19, "conduction_bottom_at": "near k = (0, 0.07, 0)", "distance_to_the_next_conduction_band_eV": 0.2, "hole_mass_mₑ": 1.1, "hole_masses_by_direction_mₑ": {"along c": 0.6, "along a": 1.2, "along b": 4.3}, "hole_density_of_states_mass_mₑ": 1.3, "effective_density_of_valence_states_at_300_K_per_cm3": 3.8e+19, "valence_top_at": "zone-boundary point k = (0, 1, 0)", "distance_to_the_next_valence_band_eV": 1.13}, "ground_state": {"method": "r²SCAN+rVV10", "program": "dft", "energy_above_hull_meV_per_atom": 0, "magnetic_order": "none"}, "notes_on_the_results": {"notes": ["The remaining notes are on the crystal's structure and ground state.", "Learned potentials relaxed some other structures of this formula and put them higher, and DFT didn't calculate them, so one may still be lower."]}, "run_times": {"this_property": ["r²SCAN+rVV10 single point with band energies, 2 runs (6 atoms, 60 k-points): 7 s (bands at 1 k-point) and 9 s (bands at 60 k-points) on 4 vCPUs (AMD EPYC).", "r²SCAN+rVV10 single point with band energies, 5 runs (6 atoms, 60 k-points): from 8 s (bands at 248 k-points) to 13 s (bands at 262 k-points) on 16 vCPUs (AMD EPYC), summing to 52 s.", "BoltzTraP2, band interpolation and Boltzmann transport (6 atoms, 3 bands, 786 irreducible k-points): 26 s on 4 vCPUs (AMD EPYC).", "Together these used 17 vCPU-minutes."]}}